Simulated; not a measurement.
{"formula": "RbTl2MnCl5", "space_group": "I4/mcm", "property": "relaxed structure and formation energy", "method": {"name": "r²SCAN+U+rVV10 (U = 1.7 eV on Mn)", "program": "our DFT code", "known_error": "On oxides and halides with a U in our tests, it missed measured formation enthalpies by 0.03 eV per atom and volumes by 2% on average. Its competing phases and elements may have used any of our builds. Put on one zero, their energies agreed within 0.13 meV per atom in nine of ten, but about one magnetic run in fifty ended in another state."}, "notes": ["A learned potential took the relaxation's first steps, and DFT finished it. No distortion of lower symmetry was looked for, except any that an order of spins or orbitals brings, so the crystal may be unstable against one.", "The values with spin–orbit coupling rest on a further run, with no atom moved and the spins started along c. All the others leave it out. In our tests on six compounds, our DFT code and VASP differed by 0.01 eV per atom on average in the coupling's effect on the formation energy.", "The hull is built from a list of measured and predicted phases of these elements, in the same method. Most of those were relaxed by a learned potential and then loosely by DFT, which in a few left the potential's cell as it was.", "The energies of the metals with a U, and of O₂, F₂ and Cl₂, each have a shift that is fitted to measured formation enthalpies.", "A label such as Cl1 counts that element's sites, in the structure's order.", "The formation energy is relative to bcc Rb, hcp Tl, Mn's fitted energy and Cl₂'s fitted energy.", "Our list of phases has no other structure of this formula, so none was compared.", "In our tests on five chlorides and bromides, the gap in r²SCAN with a U was up to 1.5 eV too narrow.", "With spin–orbit coupling a gap in r²SCAN+U+rVV10 is usually too narrow, so it needn't be nearer the real one than the gap without.", "r²SCAN+U+rVV10 can choose the wrong magnetic order, or give one to a crystal that really has none."], "values": {"formation_energy_eV_per_atom": -1.57, "energy_above_hull_meV_per_atom": 19, "band_gap_eV": 3.5, "gap_is_direct": true, "least_direct_gap_eV": 3.5, "density_g_per_cm3": 4.74, "volume_Å3_per_atom": 28.26, "magnetic_order": "antiferromagnetic", "kind_of_order_is_decided_in_this_method": true, "net_moment_μB_per_formula_unit": 0.0, "formation_energy_with_spin_orbit_eV_per_atom": -1.53, "band_gap_with_spin_orbit_eV": 3.26, "dimensions_of_bonding": 3, "is_polar": false, "nearest_neighbours_Å": {"Mn–Cl": 2.36, "Tl–Cl": 3.13, "Rb–Cl": 3.44}, "neighbours": {"Rb": "10 Cl (8 at 3.44 and 2 at 3.72 Å)", "Tl": "8 Cl (2 at 3.13, 2 at 3.14 and 4 at 3.45 Å) and 1 Tl at 3.65 Å", "Mn": "4 Cl at 2.36 Å [MnCl₄ tetrahedron, angles 104 to 112°]", "Cl1": "4 Tl at 3.13 Å and 2 Rb at 3.72 Å", "Cl2": "1 Mn at 2.36 Å, 3 Tl (1 at 3.14 and 2 at 3.45 Å) and 2 Rb at 3.44 Å"}, "lowest_mixture_of_other_formulas": [{"formula": "Rb4Mn3Cl10", "space_group": "I4/mmm", "share_of_atoms": 0.472, "formation_energy_eV_per_atom": -1.975, "structure_is_from": "Alexandria"}, {"formula": "TlCl", "space_group": "Pm-3m", "share_of_atoms": 0.389, "formation_energy_eV_per_atom": -1.158, "structure_is_from": "the Materials Project"}, {"formula": "TlMnCl3", "space_group": "Pnma", "share_of_atoms": 0.139, "formation_energy_eV_per_atom": -1.48, "structure_is_from": "the Materials Project"}], "energy_above_that_mixture_meV_per_atom": 19}, "structure": {"cell": {"a": 8.273, "c": 14.864}, "sites": [["Rb", "4a", 0, 0, 0.25], ["Tl", "8h", 0.1558, 0.6558, 0], ["Mn", "4b", 0, 0.5, 0.25], ["Cl", "4c", 0, 0, 0], ["Cl", "16l", 0.1587, 0.6587, 0.3477]], "relaxed_in": "r²SCAN+U+rVV10 (U = 1.7 eV on Mn)", "before_relaxation": {"source": "a calculated one from the Alexandria database", "space_group": "I4/mcm", "cell": {"a": 8.623, "c": 14.977}, "sites": [["Rb", "4a", 0, 0, 0.25], ["Tl", "8h", 0.1665, 0.6665, 0], ["Mn", "4b", 0, 0.5, 0.25], ["Cl", "4c", 0, 0, 0], ["Cl", "16l", 0.1513, 0.6513, 0.3466]]}}, "notes_on_the_results": {"notes": ["Through its 8 Cl, Tl shares faces with 5 Tl, edges with 2 Mn, and corners with 2 Tl and 2 Mn. Through its 4 Cl, Mn shares edges with 4 Tl, and corners with 4 Tl. That count leaves out Rb.", "Occupations of the d shells' natural orbitals, out of 1 for each spin, with U = 1.7 eV on Mn: Mn, majority 1.00 × 2, 0.99 × 3 and minority 0.08 × 2, 0.07, 0.04 × 2.", "The band gap is direct, at the zone-boundary point k = (0, 0, 1). Here k is in the reciprocal axes of the conventional cell."]}, "run_times": {"relaxation_and_ground_state": ["The learned potential PET-OMat, first guess at the structure, which DFT may not use (18 atoms): 10 s on 4 vCPUs (Intel Xeon).", "Our DFT code, r²SCAN+U+rVV10 single point, 4 runs (18 atoms, spin-polarised): from 15 s (16 k-points, light settings) to 25 s (32 k-points, light settings) on 4 vCPUs (Intel Xeon), summing to 74 s.", "Our DFT code, r²SCAN+U+rVV10 single point, 5 runs (36 atoms, spin-polarised, light settings): from 13 s (8 k-points) to 23 s (16 k-points) on 16 vCPUs (Intel Xeon), summing to 88 s.", "Our DFT code, r²SCAN+U+rVV10 relaxation, 3 runs (18 atoms, spin-polarised): from 10 s (75 k-points, 2 steps) to 16 s (16 k-points, 5 steps) on 16 vCPUs (Intel Xeon), summing to 40 s.", "Our DFT code, r²SCAN+U+rVV10 single point with band energies, 3 runs (18 atoms, spin-polarised): from 15 s (16 k-points, bands at 7 k-points) to 27 s (75 k-points, bands at 38 k-points) on 16 vCPUs (Intel Xeon), summing to 62 s.", "Our DFT code, r²SCAN+U+rVV10+SOC single point with band energies, 2 runs (18 atoms, 16 k-points): 20 s (bands at 7 k-points) and 58 s (with a search for the band edges over many further k-points) on 16 vCPUs (Intel Xeon).", "Together these used 77 vCPU-minutes."]}}